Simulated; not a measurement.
{"formula": "Zn3BeSe4", "space_group": "I-42m", "property": "point defect", "of": {"defect": "Zn vacancy", "site": ["Zn", "2a", 0, 0, 0]}, "method": {"name": "r²SCAN supercell at one k-point, searched from several starting structures in PBEsol, corrected for its size, and set against HSE06's band edges", "program": "VASP 6.6.1, with our DFT code for the band edges and the permittivity, and pydefect 0.10.1 for the correction", "known_error": "This sort of defect wasn't checked systematically, but donors' levels deeper than 0.1 eV were 0.4 eV from measured ones on average, and anion vacancies' 0.6 eV, and localised holes were up to 0.8 eV too deep; formation energies were 0.5 eV off for Schottky and Frenkel pairs, nearly all in halides, and a like calculation of neutral oxygen vacancies was 0.8 eV off."}, "notes": ["At a charge of 0 or above, the vacancy's holes can bond the anions around it in many ways. So further starting structures brought those anions together, or moved one towards the empty site. The most promising new structures, if any, were also relaxed in r²SCAN, and count where it finds them clearly lower. A still lower one isn't ruled out.", "The remaining notes are on the crystal's structure and ground state.", "The gap in r²SCAN is typically 20 to 30% too narrow, by our tests."], "caution": "Some of these results are doubtful; see the notes after them.", "values": {"host_band_gap_eV": 2.98, "stable_charges": null, "transition_levels": [{"charges": "0/-1", "above_valence_band_eV": null, "below_conduction_band_eV": null}, {"charges": "-1/-2", "above_valence_band_eV": 1.11, "below_conduction_band_eV": 1.87}], "formation_energy_with_fermi_level_at_valence_band_top_eV": {"+2": 1.54, "0": null, "-1": 2.45, "-2": 3.55}, "formation_energy_with_fermi_level_in_mid_gap_eV": 0.57, "growth_for_these_energies": {"favours_the_defect": "most", "chemical_potentials_from_elements_at_0_K_eV": {"Zn": -1.7}, "in_equilibrium_with": ["the phases into which the crystal would decompose, in its place", "elemental Se", "solid ZnSe from the Materials Project"]}, "opposite_growth": {"chemical_potentials_from_elements_at_0_K_eV": {"Zn": 0.0}, "in_equilibrium_with": ["the phases into which the crystal would decompose, in its place", "elemental Zn"], "adds_to_formation_energy_eV": 1.7}, "unpaired_electrons": {"-1": 1, "-2": 0}, "capture_of_a_carrier": {"charge_before": -1, "captures": "electron", "zero_phonon_line_eV": 1.87, "relaxation_energy_eV": 0.35, "mean_phonon_energy_meV": 35, "huang_rhys_factor": 10.0, "classical_barrier_to_nonradiative_capture_eV": 1.66, "emission_peak_if_radiative_eV": 1.52, "emission_width_at_300_K_eV": 0.34}}, "structure": {"cell": {"a": 5.542, "c": 11.049}, "sites": [["Zn", "2a", 0, 0, 0], ["Zn", "4d", 0, 0.5, 0.25], ["Be", "2b", 0, 0, 0.5], ["Se", "8i", 0.2342, 0.2342, 0.3815]], "relaxed_in": "r²SCAN", "starting_structure": "a calculated one from the Alexandria database"}, "ground_state": {"method": "r²SCAN", "program": "our DFT code", "energy_above_hull_meV_per_atom": 10, "magnetic_order": "none"}, "notes_on_the_results": {"notes": ["Charges from +4 to −2 were calculated, in a supercell of 48 atoms whose images lie 10.4 Å apart. There, at one mean-value k-point, away from Γ, VASP relaxed 29 defect structures with PBEsol, and then, with r²SCAN, the best at each charge that the defect held. A relaxation stops, often at its first step in the second functional, once it is predicted to gain under 4 meV more in the first or 8 meV in the second, and that gain is counted. One that runs out of steps may have up to 50 meV left. The size correction (after Kumagai and Oba) uses a static permittivity of 9.0 to 9.1 by axis. Of two sites it is on the one that is lowest at a charge of −2, by 0.07 eV in PBEsol. Its other charges were started only there, and on another site its levels may differ.", "Aligned by the mean electrostatic potential, HSE06's valence-band top lies 0.33 eV below r²SCAN's, and its conduction-band bottom 0.18 eV above r²SCAN's, whose gap is 2.47 eV with the supercell's settings. Unless it is said below, a deep level stays put while those edges move, so its depth changes by that edge's shift.", "The level (0/−1) isn't given: a further hole may well be held like the one before it, but this method can't show how deeply. At the level (−1/−2) the hole is localised on a single Se (one with 1 Be and 2 Zn neighbours), though it is at the point of spreading. Its energy is taken from the orbital that it empties, in the distorted cell with that orbital filled, since r²SCAN would spread it out, and moves with the valence-band top from r²SCAN to HSE06.", "At a charge of −2, its 4 nearest Se (at first 2.46 Å away) move about 0.05 Å inwards. At a charge of +2, one Se atom nearby moves 3.0 Å, into the empty site, and then has 3 Se at 2.47 to 2.63 Å. At a charge of −1 the defect has the localised hole. 53% of its orbital is on one Se, with 8% on another Se nearby. The first Se's bond to Be, of 2.19 Å, lengthens by 0.07 Å, and its 2 bonds to Zn, of 2.38 Å, lengthen by 0.07 Å. The Se moves 0.24 Å relative to those neighbours.", "These energies put the crystal 10 meV per atom above its competing phases of other formulas, which is within the functional's error, so it is taken as level with them, which narrows the chemical potentials' range or fixes them.", "At a charge of −1 the defect can capture an electron from the conduction-band bottom, which frees 1.87 eV. The atoms then move, by 2.9 amu^½ Å in mass-weighted distance, and give 0.35 eV to phonons, so the emission peaks at 1.52 eV. Of that relaxation, 0.10 eV is the correction for the cell's size, mostly for the ions' polarisation beyond it. The motion and its forces are only those within the cell. By the forces that set off that motion, the phonons' mean energy is 35 meV, and so the Huang–Rhys factor is 10. That makes the band 0.26 eV wide at half its height in the cold, and 0.34 eV at 300 K. The two states' parabolas cross 1.7 eV up, which is the classical barrier to capture without light. Any error in HSE06's gap passes into these energies. Stiff modes rule the phonons' mean energy, so the Huang–Rhys factor is a lower bound. In our tests in GaN, this method's emission peaks were 0.15 to 0.9 eV too low.", "These further numbers aren't settled. A state at a charge of 0 isn't counted, since this method can't put a further, loosely held hole on the same footing as the trapped first one. If it is counted, then by r²SCAN's own states, at +4, +3, +2, +1, 0, −1 and −2, without the trapped one, (+2/0) lies 0.38 eV above the valence-band top, and (0/−1) lies 0.58 eV above the valence-band top. A carrier in a wide orbital is counted from its band edge there, and moves with it from r²SCAN to HSE06. The energy of so spread a hole depends on the cell. At its one k-point, the perfect crystal's highest filled level lies 0.13 eV below the valence-band top.", "Whether a charge more positive than 0 is stable isn't known, since that turns on an energy that this method can't give.", "These numbers aren't settled, and are only for information. The charges that came out stable are +2, −1 and −2. With the Fermi level at the valence-band top, the formation energy came out at 2.35 eV or less at a charge of 0. A bound isn't a run's energy, but that of the next charge with a weakly bound carrier added. Counted from the valence-band top, the runs put the level (+2/−1) at 0.30 eV.", "With the Fermi level less than 1.20 eV below the conduction-band bottom its energy is below zero, so it would form until it had pushed the Fermi level back.", "At a charge of +2 it has in effect become Se on Zn's site beside a vacancy of Se. No barrier to that change was calculated, so a plain vacancy may persist, with other levels. Only the nearest neighbours are listed, so longer bonds may be left out. HSE06 often makes so wide a gap too narrow, by a few tenths of an eV or, in the widest, by over 2 eV, so levels may lie further from one edge or both than is given, and one just inside the true gap may be missed. The edges' error also passes into the formation energies of charged states, and of those with a shallow or localised carrier."]}, "run_times": {"this_property": ["Our DFT code, r²SCAN single point (8 atoms, 75 k-points): 7 s on 4 vCPUs (AMD EPYC).", "Our DFT code, HSE06 single point (8 atoms, 75 k-points): 23 s on 16 vCPUs (AMD EPYC).", "Our DFT code, r²SCAN single point with band energies (8 atoms, 147 k-points, bands at 4 k-points): 8 s on 4 vCPUs (AMD EPYC).", "Our DFT code, r²SCAN DFPT Γ-point phonons, permittivity and Born charges with their ground state (8 atoms, 5×5×5 k-mesh, further k-points of its own for the field's response): 26 s on 16 vCPUs (AMD EPYC).", "pydefect, finite-size charge corrections, 34 runs: 2 to 3 s each on 4 vCPUs (AMD EPYC), summing to 72 s.", "Its runs, timed or not, include those on the perfect crystal, and any on an element, but not those behind its hull of competing phases."]}}